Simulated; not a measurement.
{"formula": "Li2PuPd2P2", "space_group": "R-3m", "property": "magnetic ground state among collinear orders", "method": {"name": "r²SCAN", "program": "dft", "known_error": "On compounds of Ce, Yb and the actinides in our tests, it told rightly whether a magnet has a net moment or is an antiferromagnet in 29 of 41, and gave moments to 30 of 43 that have no magnetic order."}, "notes": ["The moments are spins alone, and a site's is that within a sphere whose radius is about 0.4 of its atom's shortest bond.", "The values with spin–orbit coupling rest on a further run, with no atom moved and the spins started along c. All the others leave it out. A small change in an actinide's spin doesn't show that the coupling matters little.", "The polarisation is averaged over about 0.1 eV.", "A partly filled 5f shell has several states in r²SCAN, and a calculation can end in one that is up to 0.1 eV per atom above the lowest, with another gap and another ranking of the magnetic orders. In our tests, r²SCAN's volumes for metals with moments on plutonium ran from 6% too small to 10% too large.", "The moments on plutonium are the spins alone, without the orbital moment, which opposes the spin and is usually as large or larger. The real moments on plutonium, and their order, may be quite different, and in many such metals they vanish. With five 5f electrons plutonium's real moment is about 1 μB at most, and with six it is zero, so a larger spin here doesn't mean a larger real moment.", "DFT can miss strong correlation in the 5f bands of plutonium, so the real states at the Fermi level may be quite different.", "r²SCAN can give a metal moments that are too large, or that the real one lacks, and can choose the wrong order."], "caution": "Some of these results are doubtful; see the notes after them.", "values": {"magnetic_order": "ferromagnetic", "kind_of_order_is_decided_in_this_method": false, "net_moment_μB_per_formula_unit": 4.85, "magnetisation_T": 0.51, "site_moments_μB": {"Pu": 4.78, "Pd": -0.07, "P": -0.07}, "spin_polarisation_at_fermi_level_percent": 70, "with_spin_orbit": {"sizes_of_spin_moments_μB": {"Pu": 4.52}, "net_spin_moment_μB_per_formula_unit": 4.61}, "without_it_on_the_same_k_points": {"sizes_of_spin_moments_μB": {"Pu": 4.77}, "net_spin_moment_μB_per_formula_unit": 4.83}, "list_of_orders": [{"order": "parallel spins", "energy_meV_per_magnetic_atom": 0}, {"order": "spins opposed in 2/3 of the Pu–Pu pairs at 4.13 Å, 2/3 at 7.16 Å and 1/3 at 7.96 Å", "energy_meV_per_magnetic_atom": 3.3}, {"order": "spins opposed in 2/3 of the Pu–Pu pairs at 4.13 Å, 2/3 at 7.16 Å and 2/3 at 7.96 Å", "energy_meV_per_magnetic_atom": 7.9}, {"order": "spins opposed in none of the Pu–Pu pairs at 4.13 Å, none at 7.16 Å and all at 7.96 Å", "energy_meV_per_magnetic_atom": 8.6}]}, "structure": {"cell": {"a": 4.12, "c": 22.81}, "sites": [["Li", "6c", 0, 0, 0.1418], ["Pu", "3a", 0, 0, 0], ["Pd", "6c", 0, 0, 0.4269], ["P", "6c", 0, 0, 0.2527]], "relaxed_in": "r²SCAN", "starting_structure": "a calculated one from the Alexandria database"}, "ground_state": {"method": "r²SCAN", "program": "dft", "energy_above_hull_meV_per_atom": 0}, "notes_on_the_results": {"notes": ["By their coarse meshes of k-points, the list's energies can be several meV off.", "The magnetic order is undecided, since the lowest states are too close to rank with confidence. One of them has opposed spins and no net moment, and the values are for another.", "This is the lowest state found from six collinear starts. The list's distances and energies, per Pu, are from rougher runs with fewer k-points, on the structure relaxed from parallel spins. With the two compared states relaxed and with the full k-points, the best other state lies within 0.1 meV per Pu of it. The list leaves out further states, from +10.7 up."]}}